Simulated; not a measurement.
{"pair": "Cl–Fe", "atomic_numbers": [17, 26], "series": ["Short-range repulsion between Cl and another atom", "Short-range repulsion between Fe and another atom"], "about": "The energy of two neutral atoms as they're pushed together, over that of the separate atoms in the same method. It sets how an ion scatters and slows in plasma etching, sputtering and implantation. Each value is that of the lowest electronic state found with the nuclei at rest. A real collision can be too fast to stay in that state, and can eject electrons, and in a solid the neighbours change the last few eV.", "method": "All-electron calculations in PySCF, spin-unrestricted, with scalar relativity (spin-free X2C), Gaussian nuclei, density fitting and no spin–orbit coupling. The basis is Dyall's uncontracted all-electron triple-zeta one, to which we added even-tempered diffuse functions, and d and f functions in its gaps. It has no counterpoise correction. Of the functionals, r²SCAN is the main one, and only ωB97M-V has a term for dispersion.", "search": "At each distance r²SCAN searched the spins and the numbers of filled σ, π, δ and φ orbitals, in the like double-zeta basis, with real orbitals and the symmetry C2v. It moved one electron at a time, tried the neighbouring distances' configurations and orbitals, and tried opposite spins on the two atoms. The other methods ranked up to twelve of its configurations within 2 eV of its lowest, in that basis. Its own lowest few and each of theirs were then run in the triple-zeta basis, where each method gives its lowest. They all start from r²SCAN's orbitals, so they can miss a state that it puts higher or lacks, as where Hartree–Fock would part the two spins further, or slide into another of the same symmetry. No solution's stability was tested, so one may be a saddle point, and too high. For each free atom, up to eight within 2 eV were run in every method. A d-block atom was also run from every high-spin filling of its s and d orbitals, and of their hybrids. Under about 100 eV, Hartree–Fock then made a like search of its own for the pair, and gives the lower of its two results. MP2 and CCSD(T) weren't run on that search's states.", "correlated_methods": "CCSD(T) is unrestricted MP2 in the triple-zeta basis, plus the difference between CCSD(T) and MP2 in the double-zeta one, without its highest empty orbitals. For the pair it's the lowest over the configurations that are lowest in r²SCAN, ωB97M-V or MP2. A run with an amplitude over 0.6 has broken down, and isn't counted, for the pair or for an atom. CCSD(T) also needs the same Hartree–Fock determinant in both bases. So under 100 eV it isn't given where a jump in the difference between their MP2 correlation energies suggests otherwise, as at about 0.2% of points. MP2 and CCSD(T) correlate the outer 31 of the 43 electrons, and are given only at distances where a gap still lies between those and the rest. In MP2 tests of four heavy pairs that freeze shallow shells, that raised the repulsion by up to 4% at 20 to 110 eV, and by up to 16% at a few eV.", "formulas": "ZBL, Kr–C and Molière aren't calculations of this pair. They're the general screened Coulomb formulas that simulators of sputtering and implantation use, with the last two on Firsov's screening length, as in SDTrimSP's manual (Mutzke et al., report IPP 2019-02).", "numerical_checks": "A sample of 89 pairs was searched again, about twice as widely. Atoms with open d shells are the hardest to search, and there is one such atom in 39 of those pairs, and two in 14. Of the sample's 1845 distances, the second search was over 0.05 eV lower at 5 (at worst by 0.08 eV, for Mg–La at 2.2 Å, or 4% of its energy of 2.11 eV), and the first at 4 (at worst by 0.12 eV, for Br–Zr at 2 Å, or 7.1% of its energy of -1.67 eV). At 24 test geometries of 12 pairs, a much finer grid, exact integrals on the same density, and dropping fewer nearly dependent functions each moved r²SCAN's repulsion by at most 0.004 eV, and at most 0.7%.", "lab_check": "This sort of pair hasn't been checked against measurements, which we have only for pairs of noble gases. Pairs of noble gases missed our check against 26 curves of 14 pairs, which were fitted to the scattering of fast beams between 1954 and 1974, and mostly come from one review (Leonas, Sov. Phys. Usp. 15, 266 (1973)). At the middles of those curves, from 0.4 to 78 eV, r²SCAN's closest approach is off by a mean 5.4% (the mark was 5%, the signed mean is +3.7% and the worst 13%), CCSD(T)'s by 5.4% and the ZBL formula's by 9.7%. In its changes between pairs, of a mean 0.61 Å, r²SCAN is off by 21% (the mark was a third), with the right sign in 219 of the 222 over 0.1 Å.", "doubts": ["Some of these results are doubtful; see the notes after them."], "free_atoms_in_r²SCAN": {"Cl": {"spin": 1, "highest_filled_level_eV": -8.44}, "Fe": {"spin": 4, "highest_filled_level_eV": -4.53}}, "energies_eV": [{"distance_Å": 0.2, "r²SCAN": 8444.8, "LDA": 8426.4, "PBE0": 8440.9, "ωB97M-V": 8445.8, "Hartree–Fock": 8450.1, "MP2": 8444.6, "CCSD(T)": 8445.4, "ZBL": 8314.2, "Kr–C": 8459.5, "Molière": 8181.6}, {"distance_Å": 0.25, "r²SCAN": 5310.1, "LDA": 5295.4, "PBE0": 5307.5, "ωB97M-V": 5311.2, "Hartree–Fock": 5317.0, "MP2": 5311.8, "CCSD(T)": 5312.6, "ZBL": 5173.3, "Kr–C": 5333.5, "Molière": 5245.2}, {"distance_Å": 0.3, "r²SCAN": 3473.6, "LDA": 3461.7, "PBE0": 3472.0, "ωB97M-V": 3474.9, "Hartree–Fock": 3479.5, "MP2": 3474.4, "CCSD(T)": 3475.1, "ZBL": 3403.8, "Kr–C": 3556.9, "Molière": 3587.9}, {"distance_Å": 0.35, "r²SCAN": 2349.7, "LDA": 2338.7, "PBE0": 2348.7, "ωB97M-V": 2351.1, "Hartree–Fock": 2358.0, "MP2": 2350.3, "CCSD(T)": 2351.8, "ZBL": 2333.9, "Kr–C": 2467.8, "Molière": 2569.4}, {"distance_Å": 0.4, "r²SCAN": 1631.7, "LDA": 1621.9, "PBE0": 1630.7, "ωB97M-V": 1633.0, "Hartree–Fock": 1638.9, "MP2": 1631.8, "CCSD(T)": 1633.5, "ZBL": 1652.8, "Kr–C": 1764.0, "Molière": 1902.2}, {"distance_Å": 0.45, "r²SCAN": 1167.4, "LDA": 1158.9, "PBE0": 1166.5, "ωB97M-V": 1168.7, "Hartree–Fock": 1173.5, "MP2": 1167.4, "CCSD(T)": 1168.9, "ZBL": 1201.4, "Kr–C": 1291.1, "Molière": 1443.0}, {"distance_Å": 0.5, "r²SCAN": 861.9, "LDA": 854.5, "PBE0": 861.2, "ωB97M-V": 863.1, "Hartree–Fock": 867.5, "MP2": 861.8, "CCSD(T)": 863.3, "ZBL": 892.2, "Kr–C": 963.5, "Molière": 1115.0}, {"distance_Å": 0.6, "r²SCAN": 499.2, "LDA": 493.9, "PBE0": 499.2, "ωB97M-V": 500.4, "Hartree–Fock": 505.1, "MP2": 499.4, "CCSD(T)": 500.7, "ZBL": 517.7, "Kr–C": 562.5, "Molière": 692.1}, {"distance_Å": 0.7, "r²SCAN": 283.2, "LDA": 278.4, "PBE0": 283.5, "ωB97M-V": 284.4, "Hartree–Fock": 290.5, "MP2": 282.0, "CCSD(T)": 284.5, "ZBL": 316.4, "Kr–C": 345.1, "Molière": 445.2}, {"distance_Å": 0.8, "r²SCAN": 160.1, "LDA": 155.9, "PBE0": 160.6, "ωB97M-V": 161.3, "Hartree–Fock": 168.1, "MP2": 158.1, "CCSD(T)": 161.3, "ZBL": 201.0, "Kr–C": 220.0, "Molière": 293.2}, {"distance_Å": 0.9, "r²SCAN": 95.31, "LDA": 91.4, "PBE0": 95.82, "ωB97M-V": 96.37, "Hartree–Fock": 103.6, "MP2": 92.7, "CCSD(T)": 96.29, "ZBL": 131.5, "Kr–C": 144.4, "Molière": 196.5}, {"distance_Å": 1.0, "r²SCAN": 59.79, "LDA": 56.36, "PBE0": 60.42, "ωB97M-V": 61.08, "Hartree–Fock": 67.62, "MP2": 57.72, "CCSD(T)": 60.99, "ZBL": 88.09, "Kr–C": 97.07, "Molière": 133.4}, {"distance_Å": 1.1, "r²SCAN": 38.03, "LDA": 35.16, "PBE0": 38.61, "ωB97M-V": 39.14, "Hartree–Fock": 44.84, "MP2": 36.53, "CCSD(T)": 39.25, "ZBL": 60.22, "Kr–C": 66.45, "Molière": 91.46}, {"distance_Å": 1.2, "r²SCAN": 23.22, "LDA": 20.8, "PBE0": 23.84, "ωB97M-V": 24.29, "Hartree–Fock": 29.81, "MP2": 22.92, "CCSD(T)": 24.47, "ZBL": 41.88, "Kr–C": 46.15, "Molière": 63.26}, {"distance_Å": 1.3, "r²SCAN": 13.47, "LDA": 11.32, "PBE0": 14.11, "ωB97M-V": 14.48, "Hartree–Fock": 19.68, "MP2": 13.35, "CCSD(T)": 14.7, "ZBL": 29.59, "Kr–C": 32.43, "Molière": 44.06}, {"distance_Å": 1.4, "r²SCAN": 6.958, "LDA": 5.059, "PBE0": 7.575, "ωB97M-V": 7.876, "Hartree–Fock": 12.67, "MP2": 6.917, "CCSD(T)": 8.118, "ZBL": 21.2, "Kr–C": 22.99, "Molière": 30.87}, {"distance_Å": 1.5, "r²SCAN": 2.642, "LDA": 0.98, "PBE0": 3.221, "ωB97M-V": 3.448, "Hartree–Fock": 7.553, "MP2": 2.901, "CCSD(T)": 3.679, "ZBL": 15.38, "Kr–C": 16.43, "Molière": 21.74}, {"distance_Å": 1.6, "r²SCAN": -0.155, "LDA": -1.606, "PBE0": 0.373, "ωB97M-V": 0.531, "Hartree–Fock": 3.796, "MP2": 0.935, "CCSD(T)": 0.979, "ZBL": 11.3, "Kr–C": 11.81, "Molière": 15.38}, {"distance_Å": 1.8, "r²SCAN": -2.957, "LDA": -4.058, "PBE0": -2.534, "ωB97M-V": -2.481, "Hartree–Fock": -0.652, "MP2": -2.035, "CCSD(T)": -1.97, "ZBL": 6.299, "Kr–C": 6.196, "Molière": 7.785}], "closest_approach": {"about": "The turning point of a head-on collision with that energy in the centre-of-mass frame, by interpolating each method's energies.", "values": [{"energy_eV": 1, "distance_Å": {"r²SCAN": 1.553, "LDA": 1.499, "PBE0": 1.574, "ωB97M-V": 1.58, "Hartree–Fock": 1.692, "MP2": 1.597, "CCSD(T)": 1.599, "ZBL": 2.524, "Kr–C": 2.389, "Molière": 2.423}, "formulas'_errors_in_%_of_r²SCAN's_distance": {"ZBL": 62.5, "Kr–C": 53.8, "Molière": 56.1}, "of_the_methods_but_Hartree–Fock": {"spread_in_%_of_r²SCAN's_distance": 6.4, "against_ZBL": "all stop the atoms closer together"}}, {"energy_eV": 3, "distance_Å": {"r²SCAN": 1.49, "LDA": 1.445, "PBE0": 1.506, "ωB97M-V": 1.513, "Hartree–Fock": 1.623, "MP2": 1.496, "CCSD(T)": 1.521, "ZBL": 2.075, "Kr–C": 2.031, "Molière": 2.086}, "formulas'_errors_in_%_of_r²SCAN's_distance": {"ZBL": 39.3, "Kr–C": 36.3, "Molière": 40.0}, "of_the_methods_but_Hartree–Fock": {"spread_in_%_of_r²SCAN's_distance": 5.1, "against_ZBL": "all stop the atoms closer together"}}, {"energy_eV": 10, "distance_Å": {"r²SCAN": 1.348, "LDA": 1.318, "PBE0": 1.358, "ωB97M-V": 1.363, "Hartree–Fock": 1.448, "MP2": 1.347, "CCSD(T)": 1.367, "ZBL": 1.641, "Kr–C": 1.651, "Molière": 1.726}, "formulas'_errors_in_%_of_r²SCAN's_distance": {"ZBL": 21.7, "Kr–C": 22.5, "Molière": 28.0}, "of_the_methods_but_Hartree–Fock": {"spread_in_%_of_r²SCAN's_distance": 3.7, "against_ZBL": "all stop the atoms closer together"}}, {"energy_eV": 30, "distance_Å": {"r²SCAN": 1.149, "LDA": 1.132, "PBE0": 1.153, "ωB97M-V": 1.157, "Hartree–Fock": 1.198, "MP2": 1.143, "CCSD(T)": 1.158, "ZBL": 1.296, "Kr–C": 1.322, "Molière": 1.408}, "formulas'_errors_in_%_of_r²SCAN's_distance": {"ZBL": 12.8, "Kr–C": 15.1, "Molière": 22.5}, "of_the_methods_but_Hartree–Fock": {"spread_in_%_of_r²SCAN's_distance": 2.3, "against_ZBL": "all stop the atoms closer together"}}, {"energy_eV": 100, "distance_Å": {"r²SCAN": 0.89, "LDA": 0.882, "PBE0": 0.891, "ωB97M-V": 0.892, "Hartree–Fock": 0.908, "MP2": 0.885, "CCSD(T)": 0.892, "ZBL": 0.968, "Kr–C": 0.992, "Molière": 1.076}, "formulas'_errors_in_%_of_r²SCAN's_distance": {"ZBL": 8.7, "Kr–C": 11.5, "Molière": 20.9}, "of_the_methods_but_Hartree–Fock": {"spread_in_%_of_r²SCAN's_distance": 1.1, "against_ZBL": "all stop the atoms closer together"}}, {"energy_eV": 300, "distance_Å": {"r²SCAN": 0.69, "LDA": 0.687, "PBE0": 0.69, "ωB97M-V": 0.691, "Hartree–Fock": 0.694, "MP2": 0.689, "CCSD(T)": 0.691, "ZBL": 0.711, "Kr–C": 0.73, "Molière": 0.794}, "formulas'_errors_in_%_of_r²SCAN's_distance": {"ZBL": 3.1, "Kr–C": 5.9, "Molière": 15.2}, "of_the_methods_but_Hartree–Fock": {"spread_in_%_of_r²SCAN's_distance": 0.5, "against_ZBL": "all stop the atoms closer together"}}, {"energy_eV": 1000, "distance_Å": {"r²SCAN": 0.475, "LDA": 0.4737, "PBE0": 0.4749, "ωB97M-V": 0.4752, "Hartree–Fock": 0.4759, "MP2": 0.475, "CCSD(T)": 0.4752, "ZBL": 0.4804, "Kr–C": 0.4935, "Molière": 0.522}, "formulas'_errors_in_%_of_r²SCAN's_distance": {"ZBL": 1.1, "Kr–C": 3.9, "Molière": 9.9}, "of_the_methods_but_Hartree–Fock": {"spread_in_%_of_r²SCAN's_distance": 0.3, "against_ZBL": "all stop the atoms closer together"}}, {"energy_eV": 3000, "distance_Å": {"r²SCAN": 0.3183, "LDA": 0.3178, "PBE0": 0.3183, "ωB97M-V": 0.3184, "Hartree–Fock": 0.3186, "MP2": 0.3184, "CCSD(T)": 0.3184, "ZBL": 0.3162, "Kr–C": 0.3227, "Molière": 0.3261}, "formulas'_errors_in_%_of_r²SCAN's_distance": {"ZBL": -0.7, "Kr–C": 1.4, "Molière": 2.4}, "of_the_methods_but_Hartree–Fock": {"spread_in_%_of_r²SCAN's_distance": 0.2, "against_ZBL": "all stop the atoms farther apart"}}]}, "momentum_transfer_cross_section": {"about": "The classical scattering integral of 1 − cos θ over the impact area, at that energy in the centre-of-mass frame, by our own quadrature. A calculated curve counts only where it's positive, so the pair's attraction is left out. The nuclear stopping is the energy that the moving atom loses to one at rest, integrated over the impact area, and so is that area times half its loss in a head-on collision. It's for the elements' mean masses, and leaves out electronic stopping.", "values": [{"energy_eV": 100, "area_Å²": {"r²SCAN": 2.98, "LDA": 2.91, "PBE0": 2.99, "ωB97M-V": 3.0, "Hartree–Fock": 3.14, "MP2": 2.93, "CCSD(T)": 3.0, "ZBL": 3.53, "Kr–C": 3.72, "Molière": 4.32}, "formulas'_errors_in_%_of_r²SCAN's_area": {"ZBL": 18.7, "Kr–C": 24.9, "Molière": 45.2}, "nuclear_stopping": {"Cl on Fe": {"energy_in_the_laboratory_eV": 163, "eV_Å²": {"r²SCAN": 231.0, "ZBL": 274.0}}, "Fe on Cl": {"energy_in_the_laboratory_eV": 258, "eV_Å²": {"r²SCAN": 364.0, "ZBL": 432.0}}}}, {"energy_eV": 300, "area_Å²": {"r²SCAN": 1.79, "LDA": 1.77, "PBE0": 1.79, "ωB97M-V": 1.79, "Hartree–Fock": 1.82, "MP2": 1.78, "CCSD(T)": 1.79, "ZBL": 1.98, "Kr–C": 2.09, "Molière": 2.48}, "formulas'_errors_in_%_of_r²SCAN's_area": {"ZBL": 10.7, "Kr–C": 16.8, "Molière": 38.5}, "nuclear_stopping": {"Cl on Fe": {"energy_in_the_laboratory_eV": 490, "eV_Å²": {"r²SCAN": 417.0, "ZBL": 461.0}}, "Fe on Cl": {"energy_in_the_laboratory_eV": 773, "eV_Å²": {"r²SCAN": 656.0, "ZBL": 726.0}}}}, {"energy_eV": 1000, "area_Å²": {"r²SCAN": 0.927, "LDA": 0.921, "PBE0": 0.926, "ωB97M-V": 0.927, "Hartree–Fock": 0.93, "MP2": 0.926, "CCSD(T)": 0.928, "ZBL": 0.948, "Kr–C": 1.0, "Molière": 1.16}, "formulas'_errors_in_%_of_r²SCAN's_area": {"ZBL": 2.3, "Kr–C": 8.0, "Molière": 24.9}, "nuclear_stopping": {"Cl on Fe": {"energy_in_the_laboratory_eV": 1635, "eV_Å²": {"r²SCAN": 720.0, "ZBL": 736.0}}, "Fe on Cl": {"energy_in_the_laboratory_eV": 2575, "eV_Å²": {"r²SCAN": 1130.0, "ZBL": 1160.0}}}}, {"energy_eV": 3000, "area_Å²": {"r²SCAN": 0.434, "LDA": 0.433, "PBE0": 0.434, "ωB97M-V": 0.435, "Hartree–Fock": 0.435, "MP2": 0.435, "CCSD(T)": 0.435, "ZBL": 0.435, "Kr–C": 0.456, "Molière": 0.489}, "formulas'_errors_in_%_of_r²SCAN's_area": {"ZBL": 0.1, "Kr–C": 5.1, "Molière": 12.7}, "nuclear_stopping": {"Cl on Fe": {"energy_in_the_laboratory_eV": 4904, "eV_Å²": {"r²SCAN": 1010.0, "ZBL": 1010.0}}, "Fe on Cl": {"energy_in_the_laboratory_eV": 7726, "eV_Å²": {"r²SCAN": 1590.0, "ZBL": 1600.0}}}}]}, "electronic_states": {"about": "In r²SCAN. The screening is the energy as a share of the bare nuclei's repulsion. The spin is the excess of electrons with one spin over those with the other, or 2S. Where S² is well over S(S + 1), the determinant mixes several spin states, and its spin needn't be the true ground state's. Other methods' spins are given where their lowest configuration's differs. A dipole is positive if the second atom's end is. The next configuration's energy is over the lowest's, and is given only where one that was run lies within 1 eV. It has to differ in its numbers of σ, π, δ or φ electrons, or of doubly filled orbitals.", "values": [{"distance_Å": 0.2, "screening": 0.265, "electrons": "19 σ, 20 π, 4 δ", "spin": 1, "S²": 0.75, "highest_filled_level_eV": -4.16, "dipole_D": -0.18, "starts_tried": 7}, {"distance_Å": 0.25, "screening": 0.209, "electrons": "20 σ, 19 π, 4 δ", "spin": 1, "S²": 0.77, "highest_filled_level_eV": -4.44, "dipole_D": -4.63, "starts_tried": 9}, {"distance_Å": 0.3, "screening": 0.164, "electrons": "20 σ, 19 π, 4 δ", "spin": 1, "S²": 0.78, "highest_filled_level_eV": -3.53, "dipole_D": -5.2, "starts_tried": 13}, {"distance_Å": 0.35, "screening": 0.129, "electrons": "20 σ, 19 π, 4 δ", "spin": 1, "S²": 0.76, "highest_filled_level_eV": -3.03, "dipole_D": -3.3, "starts_tried": 9}, {"distance_Å": 0.4, "screening": 0.103, "electrons": "19 σ, 20 π, 4 δ", "spin": 1, "S²": 0.76, "highest_filled_level_eV": -4.43, "dipole_D": -0.04, "starts_tried": 6}, {"distance_Å": 0.45, "screening": 0.0825, "electrons": "19 σ, 20 π, 4 δ", "spin": 1, "S²": 0.75, "highest_filled_level_eV": -4.49, "dipole_D": 0.45, "starts_tried": 6}, {"distance_Å": 0.5, "screening": 0.0677, "electrons": "19 σ, 20 π, 4 δ", "spin": 1, "S²": 0.75, "highest_filled_level_eV": -4.61, "dipole_D": 0.65, "starts_tried": 6}, {"distance_Å": 0.6, "screening": 0.0471, "electrons": "19 σ, 20 π, 4 δ", "spin": 1, "S²": 0.76, "highest_filled_level_eV": -5.38, "dipole_D": 2.66, "starts_tried": 6}, {"distance_Å": 0.7, "screening": 0.0311, "electrons": "20 σ, 19 π, 4 δ", "spin": 1, "S²": 0.76, "highest_filled_level_eV": -5.29, "dipole_D": 4.18, "next_configuration_eV": 0.87, "starts_tried": 9}, {"distance_Å": 0.8, "screening": 0.0201, "electrons": "20 σ, 19 π, 4 δ", "spin": 1, "S²": 0.75, "highest_filled_level_eV": -4.87, "dipole_D": 3.18, "starts_tried": 10}, {"distance_Å": 0.9, "screening": 0.0135, "electrons": "20 σ, 19 π, 4 δ", "spin": 1, "S²": 0.76, "highest_filled_level_eV": -4.54, "dipole_D": 2.36, "next_configuration_eV": 0.82, "starts_tried": 16}, {"distance_Å": 1.0, "screening": 0.00939, "electrons": "21 σ, 18 π, 4 δ", "spin": 3, "S²": 3.76, "highest_filled_level_eV": -5.1, "dipole_D": 0.45, "next_configuration_eV": 0.86, "starts_tried": 17}, {"distance_Å": 1.1, "screening": 0.00657, "electrons": "22 σ, 18 π, 3 δ", "spin": 3, "S²": 3.76, "highest_filled_level_eV": -5.12, "dipole_D": 1.14, "next_configuration_eV": 0.26, "starts_tried": 23}, {"distance_Å": 1.2, "screening": 0.00438, "electrons": "22 σ, 18 π, 3 δ", "spin": 3, "S²": 3.76, "highest_filled_level_eV": -5.29, "dipole_D": 1.56, "starts_tried": 19}, {"distance_Å": 1.3, "screening": 0.00275, "electrons": "22 σ, 18 π, 3 δ", "spin": 3, "S²": 3.77, "highest_filled_level_eV": -5.14, "dipole_D": 1.76, "starts_tried": 18}, {"distance_Å": 1.4, "screening": 0.00153, "electrons": "22 σ, 18 π, 3 δ", "spin": 3, "S²": 3.77, "highest_filled_level_eV": -4.79, "dipole_D": 1.94, "next_configuration_eV": 1.0, "starts_tried": 19}, {"distance_Å": 1.5, "screening": 0.000623, "electrons": "22 σ, 18 π, 3 δ", "spin": 3, "S²": 3.76, "highest_filled_level_eV": -4.58, "dipole_D": 2.16, "spin_in_other_methods": {"Hartree–Fock": 5}, "next_configuration_eV": 0.8, "starts_tried": 20}, {"distance_Å": 1.6, "screening": -3.89e-05, "electrons": "22 σ, 18 π, 3 δ", "spin": 3, "S²": 3.77, "highest_filled_level_eV": -4.46, "dipole_D": 2.45, "spin_in_other_methods": {"Hartree–Fock": 5}, "next_configuration_eV": 0.65, "starts_tried": 16}, {"distance_Å": 1.8, "screening": -0.000836, "electrons": "22 σ, 18 π, 3 δ", "spin": 3, "S²": 3.83, "highest_filled_level_eV": -4.42, "dipole_D": 3.1, "spin_in_other_methods": {"Hartree–Fock": 5, "MP2": 5}, "next_configuration_eV": 0.46, "starts_tried": 16}]}, "convergence_with_the_basis": [{"distance_Å": 0.3, "r²SCAN_eV": {"double_zeta": 3511.2, "triple_zeta": 3473.6, "quadruple_zeta": 3471.2}, "triple_over_quadruple_in_%": 0.1}, {"distance_Å": 0.7, "r²SCAN_eV": {"double_zeta": 287.5, "triple_zeta": 283.2, "quadruple_zeta": 282.8}, "triple_over_quadruple_in_%": 0.1}, {"distance_Å": 1.2, "r²SCAN_eV": {"double_zeta": 23.93, "triple_zeta": 23.22, "quadruple_zeta": 23.16}, "triple_over_quadruple_in_%": 0.3}, {"distance_Å": 1.5, "r²SCAN_eV": {"double_zeta": 2.832, "triple_zeta": 2.642, "quadruple_zeta": 2.617}, "triple_over_quadruple_in_%": 1.0}], "against_VASP": {"about": "How close VASP's PAW files can come. These are other runs than those above: r²SCAN without spin and with Fermi smearing of 0.3 eV, for the pair and its atoms, so that both codes treat spin and occupations alike. The values are free energies. VASP had its PBE-made files, a cubic box of 11 Å and the stated cutoff. Its error is against PySCF with all electrons, and includes those of its frozen cores, its overlapping spheres, its cutoff and its box, and that of PySCF's basis. The box's reached 3.5% in tests with Cs, at 3 eV. VASP's error is given as a percentage only where the all-electron repulsion is over 3 eV. A null is a run that didn't converge or finish, as VASP's may not where its spheres overlap far.", "values": [{"distance_Å": 0.8, "all_electrons_eV": 157.2, "VASP_eV": {"Cl and Fe at 400 eV": 103.4, "Cl and Fe_pv at 400 eV": 129.8, "Cl_h and Fe_sv_GW at 900 eV": 114.9}, "error_in_%": {"Cl and Fe at 400 eV": -34.2, "Cl and Fe_pv at 400 eV": -17.4, "Cl_h and Fe_sv_GW at 900 eV": -26.9}}, {"distance_Å": 0.9, "all_electrons_eV": 92.33, "VASP_eV": {"Cl and Fe at 400 eV": 70.21, "Cl and Fe_pv at 400 eV": 80.05, "Cl_h and Fe_sv_GW at 900 eV": 72.61}, "error_in_%": {"Cl and Fe at 400 eV": -24.0, "Cl and Fe_pv at 400 eV": -13.3, "Cl_h and Fe_sv_GW at 900 eV": -21.4}}, {"distance_Å": 1.0, "all_electrons_eV": 57.37, "VASP_eV": {"Cl and Fe at 400 eV": 49.71, "Cl and Fe_pv at 400 eV": 52.4, "Cl_h and Fe_sv_GW at 900 eV": 48.62}, "error_in_%": {"Cl and Fe at 400 eV": -13.4, "Cl and Fe_pv at 400 eV": -8.7, "Cl_h and Fe_sv_GW at 900 eV": -15.3}}, {"distance_Å": 1.1, "all_electrons_eV": 35.37, "VASP_eV": {"Cl and Fe at 400 eV": 34.93, "Cl and Fe_pv at 400 eV": 34.81, "Cl_h and Fe_sv_GW at 900 eV": 32.36}, "error_in_%": {"Cl and Fe at 400 eV": -1.3, "Cl and Fe_pv at 400 eV": -1.6, "Cl_h and Fe_sv_GW at 900 eV": -8.5}}, {"distance_Å": 1.2, "all_electrons_eV": 21.02, "VASP_eV": {"Cl and Fe at 400 eV": 22.6, "Cl and Fe_pv at 400 eV": 21.67, "Cl_h and Fe_sv_GW at 900 eV": 20.3}, "error_in_%": {"Cl and Fe at 400 eV": 7.5, "Cl and Fe_pv at 400 eV": 3.1, "Cl_h and Fe_sv_GW at 900 eV": -3.4}}, {"distance_Å": 1.3, "all_electrons_eV": 11.61, "VASP_eV": {"Cl and Fe at 400 eV": 13.05, "Cl and Fe_pv at 400 eV": 12.24, "Cl_h and Fe_sv_GW at 900 eV": 11.49}, "error_in_%": {"Cl and Fe at 400 eV": 12.4, "Cl and Fe_pv at 400 eV": 5.4, "Cl_h and Fe_sv_GW at 900 eV": -1.0}}, {"distance_Å": 1.4, "all_electrons_eV": 5.386, "VASP_eV": {"Cl and Fe at 400 eV": 6.319, "Cl and Fe_pv at 400 eV": 5.785, "Cl_h and Fe_sv_GW at 900 eV": 5.345}, "error_in_%": {"Cl and Fe at 400 eV": 17.3, "Cl and Fe_pv at 400 eV": 7.4, "Cl_h and Fe_sv_GW at 900 eV": -0.8}}, {"distance_Å": 1.5, "all_electrons_eV": 1.319, "VASP_eV": {"Cl and Fe at 400 eV": 1.841, "Cl and Fe_pv at 400 eV": 1.526, "Cl_h and Fe_sv_GW at 900 eV": 1.275}}, {"distance_Å": 1.6, "all_electrons_eV": -1.272, "VASP_eV": {"Cl and Fe at 400 eV": -1.007, "Cl and Fe_pv at 400 eV": -1.188, "Cl_h and Fe_sv_GW at 900 eV": -1.313}}, {"distance_Å": 1.8, "all_electrons_eV": -3.77, "VASP_eV": {"Cl and Fe at 400 eV": -3.713, "Cl and Fe_pv at 400 eV": -3.757, "Cl_h and Fe_sv_GW at 900 eV": -3.798}}, {"distance_Å": 2.0, "all_electrons_eV": -4.401, "VASP_eV": {"Cl and Fe at 400 eV": -4.384, "Cl and Fe_pv at 400 eV": -4.394, "Cl_h and Fe_sv_GW at 900 eV": -4.417}}]}, "notes_on_the_results": {"doubts": ["At 1.6, 1.8 Å a coupled-cluster amplitude is over 0.25, so one determinant describes the pair poorly, and MP2 and CCSD(T) are less sure there."]}, "run_times": ["a free atom's levels in PySCF, in r²SCAN and then Hartree–Fock, to choose its frozen core, 2 runs (1 atoms): 2 to 9 s each on 16 vCPUs (AMD EPYC).", "all-electron runs of a free atom in PySCF: a search of its configurations in r²SCAN, and then LDA, PBE0, ωB97M-V, Hartree–Fock, MP2 and CCSD(T), 2 runs (1 atoms): 9 to 110 s each on 16 vCPUs (Intel Xeon).", "all-electron runs of the pair at each distance in PySCF: a search of its configurations in r²SCAN, and then LDA, PBE0, ωB97M-V, Hartree–Fock, MP2 and CCSD(T) (2 atoms): 3,337 s on 16 vCPUs (AMD EPYC).", "a search of the pair's configurations, in all-electron Hartree–Fock in PySCF (2 atoms): 630 s on 16 vCPUs (AMD EPYC).", "all-electron runs of a free atom in PySCF, from each high-spin filling of its s and d orbitals: r²SCAN, LDA, PBE0, ωB97M-V, Hartree–Fock, MP2 and CCSD(T) (1 atoms): 98 s on 16 vCPUs (AMD EPYC).", "all-electron r²SCAN single points without spin in PySCF, of the pair and its atoms (2 atoms): 79 s on 16 vCPUs (AMD EPYC)."]}